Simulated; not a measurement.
{"formula": "Nb6AlTe", "space_group": "Pm-3", "property": "shifts of the vibrations at Γ with pressure", "method": {"name": "harmonic modes at Γ, from force constants by perturbation theory in r²SCAN, in cells with 2% less and more volume, with the shape and atoms relaxed", "program": "The DFT code, with our own scripts for the modes and their slopes", "known_error": "In our only test on a metal, Sb, the slope was nearly twice the measured one, while in 14 insulators without moments, half of 62 measured slopes, all under 10 cm⁻¹ per GPa, were met within 0.4."}, "notes": ["A Grüneisen parameter is −d ln ν/d ln V, and a slope is that times the frequency over the bulk modulus, both at zero pressure and 0 K.", "In our tests, two codes' Grüneisen parameters differed by up to 0.15 for lines above 170 cm⁻¹, and mostly by up to 0.4 for those from 90 to 150, and none under 90 was compared. For a line near 90 cm⁻¹ that pressure softens fast, they were −5.9 and −4.4.", "In our tests on 20 non-magnetic metals in r²SCAN, 1.5 times the k-points along each axis changed the highest line's Grüneisen parameter by 3% or less in 18, and by 10 and 14% in the other two.", "The k-points can move a metal's low modes far: in our tests a denser mesh raised one by half in one metal, and made a large imaginary one real in another.", "The values leave out spin–orbit coupling."], "caution": "Some of these results are doubtful; see the notes after them.", "values": {"highest_mode_slope_cm-1_per_GPa": 3.0, "highest_mode_gruneisen_parameter": 1.83, "least_gruneisen_parameter_of_modes_from_50_cm-1": 1.5, "modes": [{"frequency_cm-1": 116, "symmetry": "Tu", "allowed_in": "infrared", "gruneisen_parameter": 2.3, "slope_cm-1_per_GPa": 1.6, "kinetic_energy_and_motion": "Nb 58%, Te 39%"}, {"frequency_cm-1": 124, "symmetry": "Tg", "allowed_in": "Raman", "gruneisen_parameter": 3.9, "slope_cm-1_per_GPa": 2.8, "kinetic_energy_and_motion": "Nb 100%"}, {"frequency_cm-1": 139, "symmetry": "Eg", "allowed_in": "Raman", "gruneisen_parameter": 4.4, "slope_cm-1_per_GPa": 3.5, "kinetic_energy_and_motion": "Nb 100%"}, {"frequency_cm-1": 141, "symmetry": "Tg", "allowed_in": "Raman", "gruneisen_parameter": 3.6, "slope_cm-1_per_GPa": 3.0, "kinetic_energy_and_motion": "Nb 100%; stretches Nb–Te"}, {"frequency_cm-1": 162, "symmetry": "Tu", "allowed_in": "infrared", "gruneisen_parameter": 1.5, "slope_cm-1_per_GPa": 1.4, "kinetic_energy_and_motion": "Nb 96%"}, {"frequency_cm-1": 184, "symmetry": "Ag", "allowed_in": "Raman", "gruneisen_parameter": 5.26, "slope_cm-1_per_GPa": 5.6, "kinetic_energy_and_motion": "Nb 100%"}, {"frequency_cm-1": 199, "symmetry": "Tu", "allowed_in": "infrared", "gruneisen_parameter": 2.27, "slope_cm-1_per_GPa": 2.6, "kinetic_energy_and_motion": "Nb 56%, Te 43%; stretches Nb–Te"}, {"frequency_cm-1": 284, "symmetry": "Tu", "allowed_in": "infrared", "gruneisen_parameter": 1.83, "slope_cm-1_per_GPa": 3.0, "kinetic_energy_and_motion": "Al 88%"}], "bulk_modulus_GPa": 172}, "structure": {"cell": {"a": 5.229}, "sites": [["Nb", "6f", 0.2459, 0, 0.5], ["Al", "1a", 0, 0, 0], ["Te", "1b", 0.5, 0.5, 0.5]], "relaxed_in": "r²SCAN", "starting_structure": "a guess, made by putting other elements into another crystal's structure, and relaxing or resizing it with learned potentials"}, "ground_state": {"method": "r²SCAN", "program": "dft", "energy_above_hull_meV_per_atom": 0, "magnetic_order": "none"}, "notes_on_the_results": {"notes": ["If it's really a metal, free electrons largely hide the infrared lines.", "A separate calculation of its harmonic spectrum, by frozen waves, found no imaginary mode at its own wavevectors."]}, "run_times": {"this_property": ["r²SCAN relaxation in a fixed cell, 3 runs (8 atoms, 686 k-points, 3 steps): 8 to 10 s each on 16 vCPUs (Intel Xeon), summing to 26 s.", "r²SCAN DFPT Γ-point phonons with their ground state, 3 runs (8 atoms, 686 k-points): 5.0 to 7.9 min each on 16 vCPUs (Intel Xeon), summing to 18 min.", "Together these used 5.0 vCPU-hours."]}}